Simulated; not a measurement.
{"formula": "Ce5Hf2O12", "space_group": "C2/m", "property": "orbital make-up of the electronic states", "method": {"name": "r²SCAN+U (U = 1 eV on Ce), with Löwdin's projections of the states", "program": "dft", "known_error": "We haven't tested it with a U on an f shell, and without a U another choice of orbitals often changes a share by 10 to 60% of itself, and typically moves a centre by 0.1 eV, or by 0.3 for an early metal's d and 0.7 for a metal's p."}, "notes": ["The DFT code projects the states on free atoms' orbitals, made orthogonal by Löwdin's method, and our own script averages over energy, so counts and shares are approximate.", "A shell's centre is the mean energy of the middle 80% of its filled states, over all its element's atoms, and its marks are the means around their 10% and 90% points. Its count includes its share of the bonds, so a formally empty shell has one too.", "What a shell has below the lowest energy that is counted, as in the 2s bands of N, O and F, is left out, so its count can be short.", "Energies are from the Fermi level, and states are counted down to −12 eV. A shell may have gaps between its marks, so its centre is a mean and needn't be a level. Weight in a distant band can pull a mark far out, and the centre too.", "The U lowers the filled states of the shell that it acts on and raises the empty ones, so these figures depend on its size.", "Densities of states are of both spins, and are converged to about 5%, except beside narrow peaks and in dips. Those at the Fermi level are averaged over about 0.1 eV, so beside a steep edge they take in its tail.", "Most metals' empty p shells aren't projected on, so their neighbours' counts and shares take in part of that weight.", "The d shell of Ce is wide enough to take in part of the neighbours' states, so its weight in the filled states and at the Fermi level can be too high.", "These states are calculated without spin–orbit coupling, which would split Ce 4f and Hf 5d.", "The remaining notes are on the crystal's structure and ground state.", "r²SCAN+U can choose the wrong magnetic order, or give one to a crystal that really has none."], "caution": "The crystal's structure or ground state is in some doubt; see the notes after the results.", "values": {"filled_shells": {"Ce 5d": {"electrons_per_atom": 1.2, "centre_eV": -4.48, "lower_mark_eV": -5.7, "upper_mark_eV": -3.3}, "Ce 4f": {"electrons_per_atom": 1.1, "centre_eV": -0.75, "lower_mark_eV": -3.7, "upper_mark_eV": 0.0}, "Hf 5d": {"electrons_per_atom": 1.7, "centre_eV": -5.37, "lower_mark_eV": -6.2, "upper_mark_eV": -4.0}, "O 2p": {"electrons_per_atom": 4.8, "centre_eV": -4.04, "lower_mark_eV": -5.6, "upper_mark_eV": -2.9}}, "states_at_the_fermi_level_per_eV_per_atom": 0.84, "mean_states_per_eV_per_atom_in_ranges_from_the_fermi_level": {"−1.5 to 0 eV": 0.14, "−0.3 to 0 eV": 0.7, "0 to 0.3 eV": 0.17, "0 to 1.5 eV": 0.15}, "shares_at_the_fermi_level_percent": {"Ce 4f": 96, "O 2p": 2, "Ce 5d": 1}, "states_at_the_fermi_level_per_eV_per_atom_of_its_element": {"Ce 5d": 0.019, "Ce 4f": 3.07, "Hf 5d": 0.008, "O 2p": 0.031}}, "structure": {"cell": {"a": 12.891, "b": 6.189, "c": 7.562, "beta": 106.95}, "sites": [["Ce", "2a", 0, 0, 0], ["Ce", "4i", 0.3041, 0, 0.1407], ["Ce", "4i", 0.3039, 0, 0.6636], ["Hf", "4h", 0, 0.2435, 0.5], ["O", "4i", 0.0017, 0, 0.3168], ["O", "4i", 0.4983, 0, 0.685], ["O", "8j", 0.1558, 0.2488, 0.0732], ["O", "8j", 0.1666, 0.2704, 0.5873]], "relaxed_in": "r²SCAN+U (U = 1 eV on Ce)", "starting_structure": "a calculated one from the Alexandria database"}, "ground_state": {"method": "r²SCAN+U", "program": "dft", "energy_above_hull_meV_per_atom": 32, "magnetic_order": "ferromagnetic", "kind_of_order_is_decided_in_this_method": false}, "notes_on_the_results": {"notes": ["Within 1.5 eV of the Fermi level the density of states, per eV and atom and averaged over about 0.1 eV, is highest (1.15) at the upper end of that range. Unaveraged, it is under 0.002, as in a gap or a very light band, from about −2.52 to −0.27 eV.", "The remaining notes are on the crystal's structure and ground state.", "The magnetic order is undecided, since the lowest states are too close to rank with confidence.", "The electrons with a U may settle in several states, and this is the lowest that a search found in this cell.", "The crystal comes out as a metal with its U, which suits insulators: a U favours moments, and an order of charges or orbitals that would open a gap can be missed."]}, "run_times": {"this_property": ["r²SCAN+U single point with density of states (19 atoms, 210 k-points, 1,188-point k-mesh for the density of states, spin-polarised): 14 min on 16 vCPUs (Intel Xeon)."]}}